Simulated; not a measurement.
{"material": "amorphous SiO₂/largely crystalline HfO₂ with an oxide layer of 75% Ba and 25% Sc", "family": "dipole layers between amorphous silica and largely crystalline hafnia", "design": {"dopant": "Ba", "codopant": "Sc", "share": 25}, "added_cations_1e14_per_cm2": {"Ba": 5.44, "Sc": 1.81}, "method": "Learned potentials made this structure. NEP89 quenched the two films, and PET-MAD relaxed them, and then, with every mass set to 25 u, melted the middle of the stack at 5000 K, held it at 3200 K for 4.5 ps, cooled it to 1400 K in 9 ps and then to 100 K, and relaxed it. r²SCAN at 500 eV (PAW, Γ point, dipole correction) then relaxed it for up to 12 steps, towards 0.12 eV/Å. Atoms tagged 0 stayed where the potentials put them, and those tagged 2 moved as one body. The undoped stacks' and crystalline oxides' values were calculated beforehand in the DFT code, with the same PAW files. A threshold shift is the vacuum step of a blank, which is the same stack with a layer of HfO₂, less this stack's.", "check_against_measurements": "This method missed its check: for six elements, differences between mean shifts were 0.32 V off, where 0.25 was allowed and predicting no change gives 0.44. That supports a large change's direction, and not its size. The other quantities are unchecked. No measured shift was compared for Ba. Measured with Sc alone, in other stacks: −0.05 V for a whole film of its oxide, with fixed charge taken out (Adachi et al., ECS Transactions 11(4), 157, 2007).", "limits": "There is no silicon channel, gate metal or fixed charge, and the layer was put at the interface by hand. The potentials have no explicit long-range electrostatics. PET-MAD's energies favour large dipoles more than r²SCAN's do, so it probably exaggerates differences between layers. The slab's free faces can set its gap. The melt's height is fixed by an assumed volume for each oxide, which the added thickness mostly repeats.", "note": "This is one small glass. Its step scatters from glass to glass by 0.6 to 1.2 V, depending on the layer, so only the mean of many is a prediction. A state's shares are as the DFT code divides it among the atoms, and another division would give other shares.", "zero_of_the_shifts": "The blank only adds HfO₂ to HfO₂, which should shift nothing, yet its vacuum step lies 0.26 ± 0.05 V from that of the stack with no layer, for an unknown cause. So the zero of these shifts is unsure by about that much, and those from the blank were mostly more negative than the measured ones.", "threshold_shift_of_all_cells_V": {"mean": -1.13, "standard_error": 0.088, "cells": 126, "mean_from_the_stack_with_no_layer": -0.873}, "r2SCAN": {"vacuum_step_hafnia_less_silica_eV": 0.316, "slab_gap_eV": 3.769, "highest_filled_state_shares": {"Si": 0.0, "O": 0.95, "Hf": 0.04, "Ba": 0.0, "Sc": 0.0}, "lowest_empty_state_shares": {"Si": 0.19, "O": 0.71, "Hf": 0.02, "Ba": 0.07, "Sc": 0.01}, "threshold_shift_V": -1.796, "largest_force_left_eV_per_angstrom": 0.09, "dopants": {"Ba": {"effective_coordination_number": 5.66, "oxygen_bond_angstrom": 2.702, "share_of_its_oxygens_on_Si": 0.54, "share_of_its_oxygens_on_Hf": 0.54}, "Sc": {"effective_coordination_number": 4.08, "oxygen_bond_angstrom": 2.021, "share_of_its_oxygens_on_Si": 0.38, "share_of_its_oxygens_on_Hf": 0.5}}, "Si_O_Si_bridges": 43, "oxygens_on_one_Si": 11, "O_O_bonds": 0}, "structure_from_the_learned_potentials": {"cell_angstrom": [10.5, 10.5, 29.0], "elements": "Si O Si O O O O O O Si O O Si O O O Si O O O Si O O O Si O O O O O Si O Si Si Si Si Si Si O O O O O Si Si O O O Si O O Si O Si Si O O Si O Si O O O O Si O O O O O Si O O Hf O O O O O O O O Hf Hf O Hf O O Hf O O O O O O O O O Hf Hf Hf Hf Hf Hf Hf O Hf O O O O O Hf Hf Hf Hf O O O Hf O O O Hf O O O Hf O O O O O Hf Hf O O O O Hf O Hf O O O Ba Ba O Ba Ba Sc O Ba O O O O O O Ba Sc", "tags": "00101001100001000111111100000101000011100011011011010110011001000110111021122122111211212121211222121211122111121121221122221122221212211212122111111111111111111", "positions_angstrom": [[4.132, 8.754, 5.734], [2.688, 8.373, 5.032], [10.133, 9.523, 11.965], [7.721, 10.191, 6.096], [8.809, 8.613, 11.789], [3.812, 10.216, 6.342], [1.936, 1.716, 5.853], [3.685, 3.165, 9.856], [2.376, 7.724, 12.274], [5.612, 3.394, 6.446], [0.353, 2.418, 7.942], [10.269, 0.332, 6.449], [8.254, 7.881, 8.27], [9.541, 2.769, 10.169], [8.756, 3.938, 7.705], [3.432, 5.638, 8.152], [9.342, 2.672, 8.536], [1.471, 1.777, 10.397], [10.018, 7.0, 15.105], [6.102, 9.855, 11.139], [3.751, 7.338, 13.116], [5.963, 2.072, 10.42], [1.861, 1.422, 16.002], [1.483, 6.52, 10.015], [0.407, 1.832, 6.404], [3.043, 1.366, 8.122], [9.001, 9.326, 8.252], [4.945, 4.82, 6.023], [0.233, 7.231, 5.354], [0.746, 9.048, 10.82], [9.237, 6.753, 5.792], [3.181, 8.114, 9.693], [8.638, 3.799, 6.078], [2.546, 6.866, 8.777], [3.883, 5.871, 6.598], [1.753, 7.31, 5.88], [1.926, 7.982, 10.741], [5.911, 9.74, 12.808], [3.762, 0.596, 10.46], [9.83, 2.774, 5.577], [2.514, 5.866, 5.702], [5.71, 3.415, 8.05], [0.294, 2.692, 12.639], [8.652, 2.82, 16.614], [7.04, 8.724, 5.876], [6.436, 4.492, 13.0], [0.229, 9.467, 13.448], [8.46, 1.379, 8.058], [5.292, 3.4, 9.63], [9.782, 0.561, 11.511], [4.424, 7.41, 6.622], [8.296, 7.14, 11.291], [5.634, 8.903, 5.072], [5.871, 5.466, 11.897], [0.075, 1.954, 11.21], [9.16, 6.843, 7.415], [8.917, 5.226, 5.365], [2.906, 1.738, 9.671], [8.035, 7.258, 9.7], [3.354, 1.25, 6.554], [6.888, 8.104, 7.398], [9.264, 6.002, 11.791], [7.098, 3.296, 5.781], [4.581, 2.198, 6.042], [8.854, 0.055, 7.208], [5.184, 0.802, 12.739], [7.084, 9.773, 13.835], [1.863, 7.658, 7.499], [6.769, 6.849, 11.867], [5.732, 4.742, 10.418], [5.233, 0.751, 11.074], [8.114, 7.74, 5.13], [9.179, 1.544, 23.913], [6.757, 1.583, 18.733], [0.139, 4.9, 19.835], [6.37, 1.542, 23.964], [9.18, 5.047, 23.911], [0.65, 6.723, 17.958], [1.44, 3.293, 22.152], [3.935, 8.543, 23.914], [8.232, 3.266, 18.31], [3.368, 5.106, 20.142], [1.555, 8.521, 18.35], [10.474, 10.291, 23.54], [5.289, 8.717, 20.135], [6.918, 5.059, 18.091], [3.93, 1.549, 23.909], [2.817, 10.362, 18.252], [7.807, 1.544, 22.44], [8.068, 5.036, 20.297], [3.971, 6.792, 21.955], [3.076, 7.045, 14.531], [9.186, 8.545, 23.914], [8.488, 4.404, 16.137], [5.645, 3.504, 18.681], [3.927, 5.047, 23.915], [6.369, 5.042, 23.965], [3.965, 3.3, 21.954], [0.608, 2.562, 15.1], [5.224, 6.793, 23.54], [6.731, 8.616, 18.68], [2.559, 5.045, 22.438], [9.469, 3.353, 19.943], [9.594, 6.62, 19.75], [4.147, 7.006, 19.844], [6.69, 3.294, 22.151], [10.477, 6.794, 23.536], [10.306, 2.619, 17.063], [0.993, 4.471, 15.256], [8.04, 1.563, 20.33], [2.715, 1.505, 20.308], [9.216, 3.292, 21.957], [3.95, 3.163, 19.798], [1.49, 1.443, 18.125], [7.807, 5.044, 22.44], [4.1, 10.366, 19.849], [9.219, 10.292, 21.956], [1.12, 5.044, 23.962], [8.044, 10.291, 18.457], [9.53, 10.224, 19.785], [1.12, 1.542, 23.968], [6.376, 8.545, 23.966], [6.693, 10.293, 22.148], [5.219, 3.294, 23.538], [6.694, 8.408, 16.701], [2.734, 8.572, 20.285], [6.695, 6.795, 22.154], [5.227, 10.292, 23.538], [1.443, 10.294, 22.152], [3.97, 10.29, 21.957], [9.162, 2.11, 15.018], [9.22, 6.795, 21.954], [0.102, 8.435, 19.884], [2.562, 8.545, 22.44], [2.556, 1.544, 22.441], [5.251, 1.532, 20.137], [1.646, 8.827, 16.266], [1.446, 6.795, 22.146], [8.116, 8.437, 20.233], [10.47, 3.292, 23.54], [5.85, 5.348, 16.508], [7.812, 8.544, 22.441], [1.126, 8.542, 23.963], [3.393, 7.489, 18.04], [2.748, 3.031, 18.19], [7.582, 2.311, 13.092], [8.764, 9.925, 15.968], [5.537, 10.4, 18.267], [4.25, 9.558, 16.174], [3.314, 5.206, 16.77], [10.108, 5.721, 16.588], [5.951, 6.575, 19.018], [0.835, 5.217, 12.581], [0.068, 1.646, 19.67], [7.372, 1.765, 16.674], [4.388, 6.063, 12.35], [8.556, 6.42, 17.984], [0.225, 10.182, 18.077], [4.765, 8.615, 13.209], [7.214, 6.559, 14.85], [1.126, 8.08, 14.663]]}, "structure_after_r2SCAN": {"cell_angstrom": [10.5, 10.5, 29.0], "elements": "Si O Si O O O O O O Si O O Si O O O Si O O O Si O O O Si O O O O O Si O Si Si Si Si Si Si O O O O O Si Si O O O Si O O Si O Si Si O O Si O Si O O O O Si O O O O O Si O O Hf O O O O O O O O Hf Hf O Hf O O Hf O O O O O O O O O Hf Hf Hf Hf Hf Hf Hf O Hf O O O O O Hf Hf Hf Hf O O O Hf O O O Hf O O O Hf O O O O O Hf Hf O O O O Hf O Hf O O O Ba Ba O Ba Ba Sc O Ba O O O O O O Ba Sc", "tags": "00101001100001000111111100000101000011100011011011010110011001000110111021122122111211212121211222121211122111121121221122221122221212211212122111111111111111111", "positions_angstrom": [[4.132, 8.754, 5.734], [2.688, 8.373, 5.032], [10.093, 9.522, 11.882], [7.721, 10.191, 6.096], [8.748, 8.644, 11.708], [3.812, 10.216, 6.342], [1.936, 1.716, 5.853], [3.696, 3.17, 9.861], [2.386, 7.839, 12.232], [5.612, 3.394, 6.446], [0.353, 2.418, 7.942], [10.269, 0.332, 6.449], [8.254, 7.881, 8.27], [9.572, 2.796, 10.15], [8.756, 3.938, 7.705], [3.432, 5.638, 8.152], [9.342, 2.672, 8.536], [1.464, 1.731, 10.324], [10.336, 6.708, 14.78], [6.151, 9.881, 11.053], [3.82, 7.331, 12.921], [5.983, 2.074, 10.366], [2.099, 1.211, 15.693], [1.492, 6.522, 10.007], [0.407, 1.832, 6.404], [3.043, 1.366, 8.122], [9.001, 9.326, 8.252], [4.945, 4.82, 6.023], [0.233, 7.231, 5.354], [0.683, 9.025, 10.722], [9.237, 6.753, 5.792], [3.161, 8.143, 9.654], [8.638, 3.799, 6.078], [2.546, 6.866, 8.777], [3.883, 5.871, 6.598], [1.753, 7.31, 5.88], [1.901, 8.015, 10.697], [5.964, 9.745, 12.712], [3.787, 0.598, 10.439], [9.83, 2.774, 5.577], [2.514, 5.866, 5.702], [5.71, 3.415, 8.05], [0.48, 2.626, 12.58], [8.955, 2.604, 16.354], [7.04, 8.724, 5.876], [6.191, 4.537, 12.991], [0.214, 9.383, 13.344], [8.46, 1.379, 8.058], [5.306, 3.392, 9.623], [9.783, 0.559, 11.448], [4.424, 7.41, 6.622], [8.301, 7.137, 11.262], [5.634, 8.903, 5.072], [5.835, 5.484, 11.789], [0.084, 1.936, 11.172], [9.16, 6.843, 7.415], [8.917, 5.226, 5.365], [2.919, 1.738, 9.672], [8.025, 7.218, 9.671], [3.354, 1.25, 6.554], [6.888, 8.104, 7.398], [9.295, 6.044, 11.791], [7.098, 3.296, 5.781], [4.581, 2.198, 6.042], [8.854, 0.055, 7.208], [5.174, 0.778, 12.683], [7.08, 9.825, 13.793], [1.863, 7.658, 7.499], [6.789, 6.823, 11.838], [5.814, 4.746, 10.323], [5.272, 0.765, 11.023], [8.114, 7.74, 5.13], [9.365, 1.354, 23.581], [6.946, 1.405, 18.439], [0.355, 4.722, 19.562], [6.556, 1.352, 23.632], [9.366, 4.857, 23.579], [0.855, 6.539, 17.68], [1.626, 3.103, 21.82], [4.122, 8.353, 23.582], [8.488, 3.109, 17.97], [3.584, 4.918, 19.778], [1.744, 8.339, 18.062], [10.66, 10.101, 23.208], [5.478, 8.532, 19.822], [7.132, 4.872, 17.901], [4.116, 1.359, 23.577], [3.018, 10.158, 17.94], [7.994, 1.354, 22.109], [8.261, 4.847, 19.951], [4.158, 6.602, 21.623], [3.249, 6.916, 14.343], [9.372, 8.355, 23.582], [8.873, 4.095, 15.629], [5.881, 3.306, 18.429], [4.114, 4.857, 23.583], [6.555, 4.852, 23.633], [4.151, 3.11, 21.623], [0.845, 2.357, 14.828], [5.41, 6.603, 23.208], [6.913, 8.468, 18.379], [2.745, 4.855, 22.107], [9.705, 3.161, 19.631], [9.812, 6.43, 19.421], [4.326, 6.825, 19.518], [6.876, 3.104, 21.819], [10.663, 6.604, 23.204], [10.597, 2.484, 16.849], [1.317, 4.26, 15.042], [8.247, 1.4, 19.998], [2.908, 1.32, 19.955], [9.402, 3.102, 21.625], [4.16, 2.975, 19.485], [1.726, 1.262, 17.852], [7.993, 4.854, 22.108], [4.298, 10.179, 19.534], [9.405, 10.102, 21.624], [1.307, 4.854, 23.63], [8.242, 10.129, 18.142], [9.73, 10.052, 19.475], [1.306, 1.352, 23.636], [6.563, 8.355, 23.634], [6.88, 10.103, 21.816], [5.406, 3.104, 23.206], [6.904, 8.176, 16.426], [2.925, 8.38, 19.952], [6.881, 6.605, 21.822], [5.413, 10.102, 23.207], [1.63, 10.104, 21.82], [4.156, 10.1, 21.625], [9.444, 1.718, 14.87], [9.406, 6.605, 21.622], [0.295, 8.257, 19.581], [2.749, 8.355, 22.108], [2.742, 1.354, 22.109], [5.457, 1.332, 19.843], [1.781, 8.696, 15.995], [1.632, 6.605, 21.814], [8.316, 8.224, 19.872], [10.656, 3.102, 23.208], [6.192, 4.972, 16.2], [7.998, 8.354, 22.11], [1.313, 8.352, 23.631], [3.592, 7.309, 17.7], [3.024, 2.827, 17.841], [7.09, 2.364, 13.875], [9.016, 9.718, 15.686], [5.735, 10.233, 17.948], [4.416, 9.333, 15.905], [3.606, 5.005, 16.45], [10.416, 5.438, 16.297], [6.125, 6.404, 18.68], [0.886, 5.16, 12.552], [0.285, 1.457, 19.396], [7.539, 1.661, 16.372], [4.324, 6.145, 11.957], [8.812, 6.104, 17.618], [0.428, 10.021, 17.793], [4.83, 8.594, 13.046], [7.523, 6.376, 14.669], [1.296, 7.97, 14.394]]}, "run_times": ["melt and quench of 2 cells with the learned potential PET-MAD, 64 runs (161 atoms): 2,143 to 4,355 s each on 4 vCPUs (AMD EPYC, Intel Xeon).", "r²SCAN relaxation, 127 runs (161 atoms): 105 to 1,159 s each on 16 vCPUs (AMD EPYC, Intel Xeon).", "HSE06 single point, 4 runs (161 atoms): 403 to 1,160 s each on 16 vCPUs (AMD EPYC, Intel Xeon)."]}